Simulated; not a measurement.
{"formula": "Ca3Cr2Ti3O12", "space_group": "Ia-3d", "property": "band gap and magnetic moments under pressure", "method": {"name": "r²SCAN+U (U = 1 eV on Cr and 1.4 eV on Ti), from cells of slightly less and more volume with the shape and atoms relaxed, at 0 K", "program": "dft", "known_error": "In our tests of r²SCAN on nine mostly stiff crystals without moments, the gap's dE/d ln V was on average 1.0 eV from the measured one and its dE/dP 7 meV per GPa, though a soft crystal's error per GPa can be many times that, and those tests say nothing of a magnet's slopes."}, "notes": ["The remaining notes are on the crystal's structure and ground state.", "In our tests on oxides, the gap in r²SCAN with a U missed measured ones by 0.5 eV on average, and was about as often too wide as too narrow.", "r²SCAN+U can choose the wrong magnetic order, or give one to a crystal that really has none."], "caution": "Some of these results are doubtful; see the notes after them.", "values": {"gap_slope_with_pressure_meV_per_GPa": -4.5, "gap_slope_with_log_volume_eV": 0.6, "least_direct_gap_slope_with_log_volume_eV": 0.6, "log_moment_slope_with_log_volume": 0.11, "hydrostatic_bulk_modulus_GPa": 133}, "structure": {"cell": {"a": 12.458}, "sites": [["Ca", "24c", 0.125, 0, 0.25], ["Cr", "16a", 0, 0, 0], ["Ti", "24d", 0.375, 0, 0.25], ["O", "96h", 0.0319, 0.0501, 0.649]], "relaxed_in": "r²SCAN+U (U = 1 eV on Cr and 1.4 eV on Ti)", "starting_structure": "a calculated one from the Materials Project"}, "ground_state": {"method": "r²SCAN+U", "program": "dft", "energy_above_hull_meV_per_atom": 21, "band_gap_eV": 3.14, "magnetic_order": "ferrimagnetic", "kind_of_order_is_decided_in_this_method": false}, "notes_on_the_results": {"notes": ["With 2% less and more volume (steps of 0.02 in ln V), and the shape and atoms relaxed, in the same magnetic order, the pressure changes by +2.77 and −2.53 GPa, which is a bulk modulus of 133 GPa.", "The r²SCAN+U gap changes by −12 meV when squeezed and by +11 meV when stretched, so dE/d ln V is 0.60 eV and dE/dP is −4.5 meV per GPa.", "The gap stays direct, so the least direct gap has nearly the same slope.", "The integral of the spin density's size, which is 0.32 μB per atom, changes by −0.23% when squeezed and by +0.23% when stretched, so d ln m/d ln V is 0.11. The net moment doesn't change.", "A slope of under 1 eV in the volume is within the method's error, so even its sign is unsure.", "The remaining notes are on the crystal's structure and ground state.", "The magnetic order is undecided, since the lowest states are too close to rank with confidence.", "The gap depends on the order: in r²SCAN+U and on the same k-points, another state, with opposed spins and no net moment, has a gap that is 0.22 eV wider."]}, "run_times": {"this_property": ["r²SCAN+U relaxation in a fixed cell, 9 runs (80 atoms, 4×4×4 k-mesh, spin-polarised): from 5.2 min to 24 min (both of those: 5 steps) on 16 vCPUs, summing to 1.8 h.", "r²SCAN+U single point with band energies, 3 runs (80 atoms, 4×4×4 k-mesh, bands at 84 k-points, spin-polarised): 9.7 to 13 min each on 16 vCPUs (Intel Xeon), summing to 33 min.", "Together these used 37 vCPU-hours."]}}